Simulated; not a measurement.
{"formula": "La4AsS3", "space_group": "I4/mmm", "property": "surface energy and work function", "of": {"face": "(0 0 1)", "terminations": ["La2AsS, with La2S2 at 2.97 Å beneath it as cut", "La2S2, with La2AsS at 2.97 Å beneath it as cut"]}, "method": {"name": "r²SCAN+rVV10 on a slab", "program": "dft", "known_error": "In our r²SCAN tests, work functions were 0.2 eV too low on average and up to 0.7 (37 faces of 16 crystals), and five elements' mean surface energies within 21% of measurement; compounds' are untested."}, "notes": ["The surface stress is rough: in our test on one face of a metal, it went from 0.8 to 1.9 N/m with the mesh and the thickness.", "The cut breaks 8.5 La–S (2.95 to 2.97 Å) and 2.8 La–As (2.99 Å) bonds per nm², for the two new faces together.", "The slab's two sides differ, so its energy and stress are their means, and any pair of numbers is in the order of the terminations.", "The slab is bare and stoichiometric. A learned potential (PET-OMat) chose its cut and starting positions, from which r²SCAN+rVV10 relaxed it, with its middle held. A reconstruction may have been missed, and no other thickness was tried."], "values": {"mean_surface_energy_J_per_m2": 0.81, "work_function_eV": [2.71, 2.02], "mean_tensile_surface_stress_averaged_over_directions_N_per_m": 1.2, "outer_atoms_move_out_from_slab_middle_A": [{"S": 0.03, "La": -0.14, "As": 0.16}, {"La": -0.15, "S": 0.08}]}, "structure": {"cell": {"a": 5.951, "c": 11.882}, "sites": [["La", "4c", 0, 0.5, 0], ["La", "4e", 0, 0, 0.2518], ["As", "2a", 0, 0, 0], ["S", "2b", 0, 0, 0.5], ["S", "4d", 0, 0.5, 0.25]], "relaxed_in": "r²SCAN+rVV10", "starting_structure": "a calculated one from the Alexandria database", "slab": {"atoms": 24, "thickness_A": 17.8, "surface_cell": {"a": 5.95, "b": 5.95, "gamma": 90.0}}}, "ground_state": {"method": "r²SCAN+rVV10", "program": "dft", "energy_above_hull_meV_per_atom": 3, "magnetic_order": "none"}, "run_times": {"this_property": ["The learned potential PET-OMat, first guess at the structure, which DFT may not use (8 atoms): 8 s on 4 vCPUs (Intel Xeon).", "The learned potential PET-OMat, screening and relaxations of candidate slabs, 3 runs (at most 112 atoms): from 33 s (1 face) to 1.9 min (13 faces) on 16 vCPUs (AMD EPYC), summing to 3.1 min.", "r²SCAN+rVV10 relaxation in a fixed cell (32 atoms, 28 k-points, cell with vacuum, 5 steps): 42 s on 16 vCPUs (Intel Xeon).", "r²SCAN+rVV10 relaxation in a fixed cell, 3 runs (cell with vacuum): from 4 s (24 atoms, 49 k-points, 6 steps) to 6 s (24 atoms, 49 k-points, 5 steps) on one H100 GPU, summing to 16 s.", "r²SCAN+rVV10 single point, 2 runs (50 k-points, cell with vacuum): 4 s (32 atoms) and 5 s (48 atoms) on one H100 GPU.", "r²SCAN+rVV10 single point, 2 runs: 31 s (8 atoms, 1,100 k-points) and 64 s (24 atoms, 100 k-points, cell with vacuum) on 16 vCPUs.", "r²SCAN+rVV10 single point, 4 runs: from 49 s (8 atoms, 1,100 k-points) to 2.6 min (16 atoms, 650 k-points) on 4 vCPUs, summing to 6.8 min.", "Together these used 1.9 vCPU-hours and 25 s of an H100.", "These runs were for 4 cuts of its faces together."]}}